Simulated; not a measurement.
{"material": "amorphous Si₆₆Zr₁₉Mg₁₅ oxynitride with 35% N", "nominal_atomic_percent": {"Mg": 5.83, "N": 21.4, "O": 39.75, "Si": 25.64, "Zr": 7.38}, "how_its_cells_were_made": "The learned potential PET-MAD-S 1.6 cooled 6 melts of about 103 atoms (starting temperature 3700 to 4200 K) at 82 to 92 K/ps, with its pressure corrected to DFT's, to 45% of their starting temperature, and then to 300 K in a few ps. VASP, in r²SCAN+rVV10 without spin, then relaxed each glass's atoms and volume at 0 K. Springs kept the hot anions from pairing. So fast a quench leaves more disorder than a real glass has, and the composition may really crystallise or unmix.", "cell": "Number 3 of 6. One cell's values scatter about the glass's.", "atoms_in_the_cell": {"Mg": 6, "N": 22, "O": 41, "Si": 26, "Zr": 8}, "structure": {"method": "A learned potential's quench, last relaxed in r²SCAN+rVV10 by our DFT code.", "cubic_cell_side_angstrom": 10.749, "positions_angstrom": {"Mg": [[3.44, 2.18, 8.12], [7.97, 9.82, 0.78], [6.11, 1.8, 10.49], [6.15, 6.58, 9.33], [2.45, 1.26, 3.77], [7.05, 4.67, 1.29]], "N": [[6.97, 10.72, 9.83], [2.42, 0.58, 9.15], [3.05, 2.47, 2.2], [4.71, 10.28, 8.01], [9.27, 1.17, 7.28], [5.36, 3.57, 0.84], [3.34, 8.58, 5.49], [4.02, 9.49, 1.74], [5.18, 2.92, 8.86], [4.36, 5.58, 9.58], [0.16, 9.71, 8.28], [2.37, 10.58, 6.64], [0.23, 9.07, 5.55], [6.38, 9.51, 5.65], [5.51, 2.99, 3.63], [2.6, 5.47, 6.45], [6.83, 2.49, 6.47], [10.34, 2.41, 2.84], [5.47, 4.67, 5.43], [6.68, 9.79, 2.81], [7.87, 2.9, 9.19], [8.82, 3.8, 0.84]], "O": [[9.08, 0.7, 0.9], [9.62, 5.11, 9.21], [0.7, 1.32, 5.12], [0.05, 1.23, 9.61], [1.74, 2.87, 7.26], [2.74, 8.45, 8.61], [9.28, 2.95, 5.26], [2.49, 7.07, 3.2], [5.52, 7.13, 4.32], [6.72, 4.93, 7.75], [3.02, 3.27, 10.27], [4.9, 6.75, 7.02], [2.35, 4.98, 1.34], [10.54, 5.19, 2.47], [1.05, 3.8, 4.79], [10.16, 10.36, 3.02], [4.44, 0.32, 3.9], [4.27, 1.94, 5.99], [0.03, 4.8, 6.91], [5.17, 8.56, 10.08], [0.7, 3.32, 0.69], [6.93, 5.33, 3.08], [4.24, 5.35, 3.05], [7.34, 6.89, 6.19], [8.72, 7.07, 2.03], [0.06, 7.84, 3.29], [5.96, 7.42, 1.41], [7.31, 5.42, 10.27], [8.53, 8.84, 4.23], [1.17, 6.22, 9.01], [8.03, 0.75, 4.75], [3.39, 7.22, 0.91], [6.69, 8.39, 8.24], [10.07, 7.26, 7.73], [1.38, 9.5, 0.05], [1.91, 9.97, 3.75], [0.6, 7.31, 1.01], [5.4, 1.1, 1.59], [1.0, 0.72, 1.25], [9.2, 8.7, 10.49], [8.66, 9.13, 6.79]], "Si": [[4.53, 3.98, 10.09], [8.36, 1.82, 6.0], [10.29, 6.75, 2.13], [6.13, 5.81, 6.51], [3.01, 10.0, 8.23], [1.46, 4.23, 6.34], [10.15, 9.11, 4.05], [5.13, 10.51, 2.53], [5.61, 4.71, 3.73], [6.62, 3.27, 8.04], [1.25, 0.37, 10.36], [5.91, 9.67, 9.05], [4.74, 2.58, 2.1], [10.26, 0.91, 1.98], [3.15, 6.08, 2.08], [5.48, 2.87, 5.4], [10.61, 5.76, 8.16], [10.22, 3.75, 1.69], [7.22, 8.45, 6.69], [10.2, 8.81, 7.08], [1.91, 9.47, 5.38], [4.69, 8.23, 0.84], [10.68, 2.63, 4.5], [8.48, 4.31, 10.04], [7.36, 10.08, 4.37], [2.28, 3.38, 0.99]], "Zr": [[7.02, 7.47, 3.1], [3.67, 6.68, 5.05], [8.8, 1.02, 9.27], [0.12, 8.19, 9.79], [3.14, 6.46, 8.28], [1.97, 8.83, 2.02], [4.53, 10.44, 5.91], [0.66, 0.97, 7.41]]}}, "density": {"method": "The volume that VASP's r²SCAN+rVV10 gave after the learned potential's quench.", "known_error": "It was 4% from the measured density (root mean square) in 45 oxide glasses and dense films.", "g_per_cm3": 3.44}, "thermal_conductivity": {"method": "Calculated by the harmonic theory of Allen and Feldman, in r²SCAN+rVV10 without spin, by our plane-wave PAW DFT code. That relaxed the cell's atoms again at its volume, to 0.003 eV/Å, and found its force constants by perturbation theory, at 500 eV and Γ. They were interpolated to 4×4×4 wavevectors, with the long-ranged forces of the Born charges. A mode's diffusivity sums its couplings to the others by the heat flux, and we gave that sum's delta function a Gaussian's standard deviation of 1.4 meV, which is four spacings of the lower half of the modes. The modes have Bose–Einstein statistics, and the structure is frozen at every temperature. Anharmonicity, the long free paths of sound waves, any electrons' heat and a film's interfaces are left out.", "known_error": "It usually reads low, and it failed its check on films. For about 55 bulk oxide glasses at room temperature, it gave a median 0.8 of the measured value, and 0.65 to 1.1 for eight in ten. About a quarter of those were measured as diffusivities, which we multiplied by our own heat capacities. For 19 oxide and nitride films the median was 0.8 too, but that range was 0.5 to 1.6, and it predicted the changes between one laboratory's films no better than assuming none. In–Zn and In–Ga–Zn oxides read 0.45 to 0.75, and no oxide of Hf or Zr could be checked. Other temperatures are nearly unchecked, and the cold values can be much lower still, as Si₃N₄'s was at 100 K.", "at_300_k_w_per_m_k": 1.02, "along_x_y_and_z_at_300_k_w_per_m_k": [0.989, 0.955, 1.11], "by_temperature_w_per_m_k": {"100 K": 0.459, "150 K": 0.672, "200 K": 0.825, "250 K": 0.936, "300 K": 1.02, "400 K": 1.13, "500 K": 1.19, "600 K": 1.23}}, "dielectric_response": {"method": "Perturbation theory in r²SCAN+rVV10 by our DFT code, on a shifted 2×2×2 mesh, with the ions' part from the harmonic modes at Γ. One soft mode can dominate that part in a cell.", "known_error": "These weren't themselves checked against measurements. In 356 oxide cells both constants were a median 2% above those of a method in VASP, whose static constant erred by about 25% against measured oxides. That one was 1.6 to 1.8 times too high for five of nine films with much La or Zr, and only 0.4 to 0.6 of the four highest measured constants, those of Nb₂O₅, SrTa₂O₆, LaLuO₃ and a bismuth borate.", "electronic_dielectric_constant": 3.59, "static_dielectric_constant": 11.6, "mean_born_charges_e": {"Mg": 2.14, "N": -2.44, "O": -2.03, "Si": 3.35, "Zr": 4.61}}, "run_times": ["r²SCAN+rVV10 relaxation, perturbation theory with a field and Allen–Feldman sums in our DFT code (103 atoms): 519 s on 16 vCPUs (AMD EPYC)."]}